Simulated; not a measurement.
{"formula": "La2FeCo3", "space_group": "Cm", "property": "magnetic ground state among collinear orders", "method": {"name": "r²SCAN", "program": "dft", "known_error": "On metals of V to Ni other than oxides and halides in our tests, it told rightly whether a magnet has a net moment or is an antiferromagnet in 82 of 96, made strong magnets' net moments 14% too large on average, and gave moments to 13 of 22 that have no magnetic order. Its competing phases and elements may have used any of our builds. Put on one zero, their energies agreed within 0.13 meV per atom in nine of ten, but about one magnetic run in fifty ended in another state."}, "notes": ["The moments are spins alone, and a site's is that within a sphere whose radius is about 0.4 of its atom's shortest bond.", "A label such as La2 counts that element's sites, in the structure's order.", "r²SCAN puts the magnetic metals Cr, Fe and Co too low in energy beside many of their compounds, so one that has been made can seem unstable, most of all where that element is among its competing phases.", "Plain r²SCAN's moments in the antiferromagnetic metals that we tested were about right where the measured ones are large, but 1 to 2 μB too high where those are about 2 μB or less. Plain r²SCAN also gives moments, small or large, to many metals that have no magnetic order."], "caution": "Some of these results are doubtful; see the notes after them.", "structure": {"cell": {"a": 8.491, "b": 5.258, "c": 5.283, "beta": 119.35}, "sites": [["La", "2a", 0, 0, 0], ["La", "2a", 0.256, 0, 0.7303], ["Fe", "2a", 0.6186, 0, 0.3865], ["Co", "2a", 0.6305, 0, 0.8632], ["Co", "4b", 0.3694, 0.2589, 0.3624]], "relaxed_in": "r²SCAN", "starting_structure": "a guess, made by putting other elements into another crystal's structure, and relaxing or resizing it with learned potentials"}, "values": {"magnetic_order": "antiferromagnetic", "kind_of_order_is_decided_in_this_method": true, "net_moment_μB_per_formula_unit": 0.0, "site_moments_μB": {"La2": [0.17, -0.17], "La1": [0.07, -0.07], "Fe": [2.8, -2.8], "Co1": [1.2, -1.2], "Co2": [1.56, -1.56]}, "list_of_orders": [{"order": "parallel spins", "energy_meV_per_magnetic_atom": 0}, {"order": "the ground state's order (spins opposed in 1/6 of the Co–Fe pairs at 2.53 Å and 1/3 of the Co–Co pairs at 2.72 Å)", "energy_meV_per_magnetic_atom": 10.9}, {"order": "spins opposed in 1/3 of the Co–Fe pairs at 2.53 Å and 2/3 of the Co–Co pairs at 2.72 Å", "energy_meV_per_magnetic_atom": 82}]}, "ground_state": {"method": "r²SCAN", "program": "dft", "energy_above_hull_meV_per_atom": 210}, "notes_on_the_results": {"notes": ["By their coarse meshes of k-points, the list's energies can be several meV off.", "The crystal's relaxation began in space group R-3m with 6 atoms in the primitive cell, and didn't keep that symmetry.", "Spins are parallel out to 2.54 Å, and opposed in all of the Co1–Co2 pairs at 2.73 Å and in all of the Co1–Fe pairs at 2.82 Å. The spins form (001) layers 2.4 Å apart, two up and two down.", "This is the lowest state found from ten collinear starts. The list's distances and energies, per Fe or Co atom, are from rougher runs with fewer k-points, on the structure relaxed from parallel spins. With the two compared states relaxed and with the full k-points, this state lies 16.2 meV per Fe or Co atom below parallel spins. The list leaves out further states, from +83 up.", "This order ends lower than in the list, after a relaxation that strains the crystal by up to 5.0% and shifts atoms by up to 0.13 Å."]}}